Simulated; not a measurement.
{"formula": "HfNbMo2", "space_group": "Fm-3m", "property": "optical response and colour of a metal", "method": {"name": "r²SCAN", "program": "dft", "known_error": "In our tests on 21 metals, its reflectance near 633 nm missed the measured one by 4 percentage points in the median, but by 19 to 28 in copper, TiN and AuAl₂, and in an earlier test by 38 in VN."}, "notes": ["The spectrum is that of independent particles, without local fields or spin–orbit coupling. The free electrons' damping isn't calculated, but taken as 0.1 eV. The transitions between bands are smeared by 0.1 eV, and their lifetimes, which would smooth peaks and dips, are left out.", "A reflectance is a flat surface's at normal incidence, and the colour is that of its mirror reflection in daylight. They and ε are means over polarisations. The film is free-standing and has that mean ε, and the sunlight is AM1.5G. The sphere is far smaller than the wavelength, and a value for a range is a mean over photon energy. The dip is the lowest clear local minimum from 390 to 750 nm, and its place is only rough.", "The lowest plasmon is taken as the first energy at which ε₁ rises through zero with an ε₂ under 2, or under 5 if that zero is sharp. The strongest peak of energy loss can lie far higher. Over 8 eV ε₁ often grazes zero, so the plasmon can be many eV wide, and another zero could have counted. Its energy hasn't been tested against measurement."], "values": {"unscreened_plasma_energy_of_free_electrons_eV": 8.02, "lowest_plasmon_eV": 11.28, "interband_onset_eV": null, "reflectance_percent": {"450 nm": 50, "550 nm": 50, "633 nm": 54, "650 nm": 56}, "permittivity_at_633_nm": {"ε1": -3.5, "ε2": 15}, "dip_in_reflectance": {"wavelength_nm": 480, "reflectance_percent": 48}, "interband_ε2": {"0.5 eV": 82, "0.75 eV": 36, "1 eV": 31, "1.25 eV": 26, "1.5 eV": 12, "2 eV": 14, "3 eV": 21, "5 eV": 16}, "plasmonic_quality_−ε1/ε2_at_633_nm": 0.24, "colour_CIELAB": {"L*": 76, "a*": 3, "b*": 1, "C*": 3}, "sunlight_absorbed_by_an_opaque_piece_percent": 31, "daylight_through_a_10_nm_film_percent": 27, "absorption_of_a_small_sphere_in_water_um2_per_um3": {"400 to 700 nm": 14, "700 to 1350 nm": 3.8}, "mean_interband_ε2_from_800_to_2500_nm": 32}, "structure": {"cell": {"a": 6.521}, "sites": [["Hf", "4a", 0, 0, 0], ["Nb", "4b", 0.5, 0.5, 0.5], ["Mo", "8c", 0.25, 0.25, 0.25]], "relaxed_in": "r²SCAN", "starting_structure": "a calculated one from the Alexandria database"}, "ground_state": {"method": "r²SCAN", "program": "dft", "energy_above_hull_meV_per_atom": 111, "magnetic_order": "none"}, "notes_on_the_results": {"notes": ["The mean ε₁ first rises through zero at 2.20 eV, but with an ε₂ of 16 that is too damped to count as a plasmon. The lowest zero that is sharp, or has little loss, is the plasmon at 11.28 eV.", "Up to 8 eV, the mean ε₂ of the transitions between bands has a local peak of 21 at 3.6 eV. It is already over 1 at 0.3 eV, the lowest energy that is looked at, so no onset is given. A clear window, in which it stays under 1 just above the plasmon, is looked for only where the plasmon lies under 5 eV.", "The absorption of a small sphere of it in water has no strong, clear peak between 0.5 and 5 eV, but rises to 31 μm² per μm³ by 5 eV. The sphere's plasmon needs ε₁ near −3.5 and a small ε₂."]}, "run_times": {"this_property": ["r²SCAN single point with independent-particle optics (4 atoms, 1,024 k-points, 77 bands, k·p interpolation between the k-points): 26 s on 4 vCPUs (AMD EPYC)."]}}